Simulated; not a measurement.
{"formula": "La2Ni5Pt5", "space_group": "Pmmm", "property": "magnetic ground state among collinear orders", "method": {"name": "r²SCAN", "program": "dft", "known_error": "On metals of V to Ni other than oxides and halides in our tests, it told rightly whether a magnet has a net moment or is an antiferromagnet in 82 of 96, made strong magnets' net moments 14% too large on average, and gave moments to 13 of 22 that have no magnetic order. Its competing phases and elements may have used any of our builds. Put on one zero, their energies agreed within 0.13 meV per atom in nine of ten, but about one magnetic run in fifty ended in another state."}, "notes": ["The moments are spins alone, and a site's is that within a sphere whose radius is about 0.4 of its atom's shortest bond.", "A label such as La1 counts that element's sites, in the structure's order.", "The values with spin–orbit coupling rest on a further run, with no atom moved and the spins started along c. All the others leave it out.", "Moments that are too large can reverse the polarisation's sign, as they do in iron.", "In our tests r²SCAN made most magnetic metals' net moments too large, a few by over half. A weak moment can be several times too large, and even a large one may not be real."], "caution": "Some of these results are doubtful; see the notes after them.", "structure": {"cell": {"a": 4.204, "b": 5.133, "c": 9.225}, "sites": [["La", "1a", 0, 0, 0], ["La", "1g", 0, 0.5, 0.5], ["Ni", "1d", 0.5, 0, 0.5], ["Ni", "4v", 0.5, 0.2486, 0.2575], ["Pt", "1f", 0.5, 0.5, 0], ["Pt", "2q", 0, 0, 0.3339], ["Pt", "2r", 0, 0.5, 0.1811]], "relaxed_in": "r²SCAN", "starting_structure": "a calculated one from the Alexandria database"}, "values": {"magnetic_order": "ferromagnetic", "kind_of_order_is_decided_in_this_method": true, "net_moment_μB_per_formula_unit": 3.35, "magnetisation_T": 0.2, "site_moments_μB": {"La1": -0.05, "La2": -0.05, "Ni1": 0.7, "Ni2": 0.65, "Pt1": 0.11, "Pt2": 0.15, "Pt3": 0.12}, "spin_polarisation_at_fermi_level_percent": -41, "with_spin_orbit": {"sizes_of_spin_moments_μB": {"Ni": 0.66, "Pt": 0.13}, "net_spin_moment_μB_per_formula_unit": 3.36}, "without_it_on_the_same_k_points": {"sizes_of_spin_moments_μB": {"Ni": 0.69, "Pt": 0.14}, "net_spin_moment_μB_per_formula_unit": 3.52}, "list_of_orders": [{"order": "parallel spins", "energy_meV_per_magnetic_atom": 0}, {"order": "spins opposed in none of the Ni2–Ni2 pairs at 2.55 Å, none at 2.58 Å, none of the Ni1–Ni1 pairs at 4.20 Å and all of the Ni2–Ni2 pairs at 4.75 Å", "energy_meV_per_magnetic_atom": 6.4}, {"order": "spins opposed in none of the Ni2–Ni2 pairs at 2.55 Å, none at 2.58 Å, all of the Ni1–Ni1 pairs at 4.20 Å and all of the Ni2–Ni2 pairs at 4.75 Å", "energy_meV_per_magnetic_atom": 14.8}, {"order": "spins opposed in all of the Ni2–Ni2 pairs at 2.55 Å, none at 2.58 Å and all at 4.75 Å (0.3 μB on only 4/5 of the Ni)", "energy_meV_per_magnetic_atom": 44}]}, "ground_state": {"method": "r²SCAN", "program": "dft", "energy_above_hull_meV_per_atom": 73}, "notes_on_the_results": {"notes": ["By their coarse meshes of k-points, the list's energies can be several meV off.", "The polarisation is averaged over about 0.1 eV, and is negative since it favours the minority spin.", "Another structure of this formula, one built by analogy with a form of La₂Pd₅Pt₅, in space group Pmmm too but with its atoms arranged differently, lies 70 meV per atom below the crystal.", "This is the lowest state found from 20 collinear starts. The list's distances and energies, per Ni, are from rougher runs with fewer k-points, on the structure relaxed from parallel spins. With the two compared states relaxed and with the full k-points, the best other state lies 5.7 meV per Ni higher. The list leaves out further states, from +23 up."]}}